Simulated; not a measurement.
{"material": "Fd-3m PrMg₂(111) on P6/mmm VB₂(10-11)", "family": "joints between two conductors", "design": {"substrate": "VB2", "film": "PrMg2", "fit": 1}, "method": "One abrupt interface between two stoichiometric slabs in vacuum, at 0 K, with the film strained to the substrate. Indices are on the axes of each space group's standard setting. Each crystal was relaxed beforehand in r²SCAN+rVV10 in VASP. The learned potential PET-MAD ranked its faces and endings, and with D3 chose the arrangement, and but for magnetic metals and some other magnets set the film's thinning and inner displacements and each slab's far face, which DFT holds as they are. r²SCAN+rVV10 in our DFT code (PAW, 480 eV, dipole correction) relaxed up to 6 Å on each side of the interface, and the same atoms of each slab alone, for up to three pairs of endings. The values are those of the pair with the highest work of separation less the cost of its two cuts, which is the potential's less what the bare slabs gain in DFT.", "check_against_measurements": {"summary": "The works were compared with published values for 30 pairs. The 6 pairs of solid elements, whose values rest on estimated surface energies, were 0.27 J/m² off (root mean square), but the 24 of a metal on a carbide, nitride or boride, mostly measured as liquid drops and then raised by 28% (the median by which the solid metals' calculated surface energies exceed their liquids' measured surface tensions), were 1.3 J/m² too high on average, and their differences hardly beat predicting none (1.15 against 1.26 J/m²). The work functions of 41 faces, nearly all of elements, were 0.31 eV off, and 0.11 eV too low on average. Works between other compounds, and the distance, are unchecked. About a fifth of the library was added after this comparison: most of its magnets, ordered alloys and semimetals, every crystal of over 24 atoms, and those with Pr, Nd or a noble gas.", "properties": {"work of separation": {"bar": "missed, with an error in a change of 1.18 J/m², against a bar of 0.45 and 1.44 for predicting no change", "least_change_taken_as_resolved": "1.45 J/m²"}, "contact potential": {"bar": "missed, with an error in a change of 0.41 eV, against a bar of 0.30 and 0.82 for predicting no change", "least_change_taken_as_resolved": "0.45 eV"}}}, "warnings": ["The 4f electrons of Pr are held in the core, as for a trivalent atom, by pslibrary's PAW files with an added f projector that was set by agreement with VASP.", "Nothing tests how far the two crystals would react in time, or whether this interface could be grown. Other faces, endings or oxygen contents can give very different values."], "substrate": {"formula": "VB2", "space_group": "P6/mmm", "lattice_lengths_A": [2.986, 2.986, 3.008], "face": "(10-11)", "cells_in_the_ending": 1, "outer_planes_before_relaxing": "B, V at 0.3 Å, B at 0.7 Å, B at 2.0 Å", "on_the_relaxed_bare_face": "each element's outermost atom lies at a depth of 0.0 Å for B and 0.4 Å for V", "bare_work_function_eV": 4.73}, "film": {"formula": "PrMg2", "space_group": "Fd-3m", "lattice_lengths_A": [8.689, 8.689, 8.689], "face": "(111)", "cells_in_the_ending": 1, "outer_planes_before_relaxing": "Pr, Mg at 0.6 Å, Pr at 1.3 Å", "on_the_relaxed_bare_face": "each element's outermost atom lies at a depth of 0.0 Å for Pr and 0.3 Å for Mg", "note": "The lattice lengths are the unstrained crystal's, and the bare levels the strained film's.", "bare_work_function_eV": 3.25}, "fit": "3 cells of PrMg₂(111) on 8 of VB₂(10-11), with [10-1] along [1-210], in 94.7 Å² and 198 atoms; the film is strained by −0.6% and −2.8% in the plane and +1.4% along its normal", "values": {"work_of_separation_J_per_m2": 2.66, "shortest_distance_across_A": 2.35, "contact_potential_eV": -1.47}, "standard_errors": {}, "definitions": {"work_of_separation_J_per_m2": "The energy to part the interface into two relaxed slabs, with the film still strained.", "shortest_distance_across_A": "The shortest distance between an atom of the substrate and one of the film.", "contact_potential_eV": "The film's work function less the substrate's, on the bare faces that join."}, "search": ["the learned potential PET-MAD, with D3's dispersion, relaxed 32 placings of 2 pairs of endings, and has a work of separation of 2.80 J/m² for this one", "VB₂ ends, before relaxing and in one cell of its face, in B, V at 0.3 Å, B at 0.7 Å, B at 2.0 Å", "PrMg₂ ends, before relaxing and in one cell of its face, in Pr, Mg at 0.6 Å, Pr at 1.3 Å", "the potential has no spin, and was given La in place of Pr"], "other_endings": ["in the same DFT with PrMg₂ ending in Mg₃, Pr at 1.9 Å, Mg at 2.5 Å, which ranks 0.27 J/m² behind: contact potential −0.83 eV and work of separation 2.39 J/m², with a bare work function of 3.90 eV for PrMg₂ and Mg–B nearest across (its joined cell's furthest atom, of Pr, moved 1.46 Å; less sure, for a rearranged joined cell)"], "bonding": "shortest distance across 2.35 Å (Mg–B, the film's atom first); contacts within 1.17 times their covalent radii and 0.7 Å of both atoms' shortest: Mg–B 6.3 per nm² at 2.35–2.61 Å, Pr–B 19.0 per nm² at 2.52–3.31 Å, Mg–V 4.2 per nm² at 2.76–3.19 Å, Pr–V 9.5 per nm² at 2.91–3.37 Å", "structure": {"cell_A": [[-5.971, 0.0, 0.0], [2.986, -15.866, 0.0], [0.0, 0.0, 38.4]], "symbols": "B V B B V B B V B B V B B V B B V B B V B B V B B V B B V B B V B B V B B V B B V B B V B B V B B V B B V B B V B B V B B V B B V B B V B B V B B V B B V B B V B B V B B V B B V B B V B B V B B V B B V B B V B B V B B V B B V B B V B B V B B V B B V B B V B B V B B V B B V B B V B B V B Mg Mg Mg Pr Mg Pr Mg Mg Mg Pr Mg Pr Mg Mg Mg Pr Mg Pr Mg Mg Mg Pr Mg Pr Mg Mg Mg Pr Mg Pr Mg Mg Mg Pr Mg Pr Mg Mg Mg Pr Mg Pr Mg Mg Mg Pr Mg Pr Mg Mg Mg Pr Mg Pr", "substrate_atoms": 144, "positions_from_the_learned_potential_A": [[-1.49, -10.69, 6.53], [-1.49, -8.34, 6.95], [0.0, -10.05, 6.95], [0.0, -8.99, 8.45], [-1.49, -10.69, 8.82], [-1.49, -8.43, 9.11], [-0.0, -11.28, 10.43], [-0.0, -9.02, 10.75], [-1.49, -10.73, 11.07], [-1.49, -9.6, 12.38], [-0.0, -11.3, 12.68], [0.0, -9.05, 13.02], [-1.5, -11.88, 14.31], [-1.5, -9.63, 14.62], [-0.01, -11.31, 14.95], [-0.02, -10.23, 16.36], [-1.48, -11.91, 16.47], [-1.54, -9.64, 16.92], [-2.98, -6.72, 6.53], [-2.99, -4.37, 6.95], [-1.49, -6.08, 6.95], [-1.49, -5.03, 8.45], [-2.98, -6.73, 8.82], [-2.99, -4.46, 9.11], [-1.49, -7.31, 10.43], [-1.49, -5.06, 10.75], [-2.99, -6.76, 11.07], [-2.99, -5.64, 12.38], [-1.49, -7.34, 12.69], [-1.49, -5.08, 13.03], [-2.99, -7.93, 14.32], [-2.98, -5.66, 14.66], [-1.49, -7.36, 14.97], [-1.49, -6.29, 16.42], [-2.97, -7.99, 16.48], [-2.98, -5.7, 17.03], [-4.48, -2.75, 6.53], [-4.48, -0.4, 6.95], [-2.99, -2.12, 6.95], [-2.99, -1.06, 8.45], [-4.48, -2.76, 8.82], [-4.48, -0.5, 9.11], [-2.99, -3.34, 10.43], [-2.99, -1.09, 10.75], [-4.48, -2.79, 11.07], [-4.48, -1.67, 12.38], [-2.99, -3.37, 12.7], [-2.98, -1.11, 13.03], [-4.48, -3.96, 14.33], [-4.47, -1.69, 14.65], [-2.99, -3.39, 15.0], [-2.99, -2.32, 16.48], [-4.49, -4.02, 16.48], [-4.49, -1.71, 16.96], [1.49, -10.69, 6.53], [1.49, -8.34, 6.95], [-2.99, -10.05, 6.95], [-2.99, -8.99, 8.45], [1.49, -10.69, 8.82], [1.49, -8.43, 9.11], [-2.99, -11.28, 10.43], [-2.99, -9.02, 10.75], [1.49, -10.73, 11.07], [1.49, -9.6, 12.38], [-2.99, -11.3, 12.69], [-2.99, -9.05, 13.02], [1.49, -11.89, 14.32], [1.49, -9.63, 14.65], [-3.0, -11.33, 14.98], [-3.03, -10.25, 16.42], [1.44, -11.94, 16.48], [1.47, -9.64, 17.05], [0.0, -6.72, 6.53], [-0.0, -4.37, 6.95], [-4.48, -6.08, 6.95], [-4.48, -5.03, 8.45], [0.0, -6.73, 8.82], [0.0, -4.46, 9.11], [-4.48, -7.31, 10.43], [-4.48, -5.06, 10.75], [0.0, -6.76, 11.07], [-0.0, -5.64, 12.38], [-4.48, -7.34, 12.69], [-4.48, -5.08, 13.03], [-0.0, -7.93, 14.32], [0.0, -5.67, 14.65], [-4.48, -7.37, 14.98], [-4.47, -6.28, 16.37], [-0.02, -7.98, 16.48], [0.02, -5.67, 16.97], [-1.49, -2.75, 6.53], [-1.49, -0.4, 6.95], [0.0, -2.12, 6.95], [0.0, -1.06, 8.45], [-1.49, -2.76, 8.82], [-1.49, -0.5, 9.11], [-0.0, -3.34, 10.43], [-0.0, -1.09, 10.75], [-1.49, -2.79, 11.07], [-1.49, -1.67, 12.38], [-0.0, -3.37, 12.69], [0.0, -1.11, 13.03], [-1.5, -3.96, 14.33], [-1.49, -1.69, 14.64], [-0.0, -3.4, 14.98], [-0.01, -2.3, 16.35], [-1.49, -4.02, 16.51], [-1.5, -1.66, 16.9], [0.0, -14.65, 6.53], [-0.0, -12.3, 6.95], [1.49, -14.02, 6.95], [1.49, -12.96, 8.45], [0.0, -14.66, 8.82], [0.0, -12.39, 9.11], [1.49, -15.24, 10.43], [1.49, -12.99, 10.75], [0.0, -14.69, 11.07], [-0.0, -13.57, 12.38], [1.5, -15.27, 12.69], [1.5, -13.01, 13.02], [0.01, -15.86, 14.34], [0.0, -13.59, 14.6], [1.52, -15.29, 14.99], [1.52, -14.2, 16.42], [-2.97, -0.01, 16.5], [0.02, -13.56, 16.77], [-2.98, -14.65, 6.53], [-2.99, -12.3, 6.95], [-1.49, -14.02, 6.95], [-1.49, -12.96, 8.45], [-2.98, -14.66, 8.82], [-2.99, -12.39, 9.11], [-1.49, -15.24, 10.43], [-1.49, -12.99, 10.75], [-2.99, -14.69, 11.07], [-2.99, -13.57, 12.38], [-1.49, -15.27, 12.69], [-1.5, -13.01, 13.02], [-2.98, -15.86, 14.34], [-2.98, -13.59, 14.65], [-1.49, -15.29, 14.98], [-1.49, -14.19, 16.37], [-5.92, -0.04, 16.53], [-2.97, -13.56, 17.04], [-2.07, -5.4, 31.86], [0.9, -5.39, 31.86], [-0.59, -8.02, 31.87], [-3.57, -8.04, 30.0], [-0.58, -6.27, 29.36], [-3.57, -4.49, 28.81], [0.92, -7.14, 26.85], [-2.07, -7.15, 26.85], [-0.58, -4.5, 26.84], [-3.56, -4.52, 24.91], [-3.56, -8.03, 24.3], [-0.57, -6.26, 23.65], [-2.11, -8.88, 21.65], [0.86, -8.93, 21.75], [-3.55, -6.22, 21.94], [-1.25, -6.44, 19.28], [-0.22, -10.04, 18.79], [-4.35, -7.23, 18.97], [0.91, -10.69, 31.86], [-2.09, -10.68, 31.86], [2.4, -13.31, 31.87], [-0.59, -13.33, 30.0], [-3.57, -11.55, 29.36], [-0.58, -9.78, 28.81], [-2.07, -12.43, 26.85], [0.92, -12.44, 26.85], [-3.56, -9.79, 26.84], [-0.58, -9.81, 24.91], [-0.58, -13.31, 24.3], [-3.57, -11.5, 23.65], [0.92, -14.17, 21.74], [-2.15, -14.17, 21.95], [-0.58, -11.49, 21.71], [-3.24, -11.22, 19.19], [2.01, -14.98, 18.91], [-0.99, -13.63, 19.07], [-5.06, -0.11, 31.86], [-2.09, -0.11, 31.86], [-3.57, -2.73, 31.87], [-0.59, -2.76, 30.0], [-3.57, -0.98, 29.36], [2.4, -15.07, 28.81], [-2.07, -1.85, 26.85], [-5.06, -1.86, 26.85], [-0.58, -15.08, 26.84], [2.41, -15.09, 24.91], [-0.58, -2.74, 24.3], [-3.6, -0.95, 23.66], [-5.02, -3.71, 21.8], [-2.08, -3.61, 21.75], [-0.61, -0.9, 21.79], [-3.71, -0.9, 19.61], [-3.29, -4.09, 18.95], [-0.24, -2.64, 19.02]], "relaxed_positions_A": [[-1.49, -10.69, 6.53], [-1.49, -8.34, 6.95], [0.0, -10.05, 6.95], [0.0, -8.99, 8.45], [-1.49, -10.69, 8.82], [-1.49, -8.43, 9.11], [-0.0, -11.28, 10.43], [0.0, -9.02, 10.75], [-1.49, -10.73, 11.07], [-1.49, -9.6, 12.38], [0.0, -11.3, 12.69], [0.0, -9.04, 13.03], [-1.5, -11.87, 14.33], [-1.5, -9.62, 14.63], [-0.0, -11.3, 14.98], [-0.01, -10.21, 16.39], [-1.48, -11.9, 16.5], [-1.52, -9.63, 16.94], [-2.98, -6.72, 6.53], [-2.99, -4.37, 6.95], [-1.49, -6.08, 6.95], [-1.49, -5.03, 8.45], [-2.98, -6.73, 8.82], [-2.99, -4.46, 9.11], [-1.49, -7.31, 10.43], [-1.49, -5.06, 10.75], [-2.99, -6.76, 11.07], [-2.99, -5.64, 12.38], [-1.5, -7.33, 12.7], [-1.49, -5.07, 13.04], [-2.98, -7.92, 14.33], [-2.99, -5.65, 14.68], [-1.49, -7.34, 14.99], [-1.49, -6.27, 16.43], [-2.96, -7.99, 16.49], [-2.98, -5.71, 17.05], [-4.48, -2.75, 6.53], [-4.48, -0.4, 6.95], [-2.99, -2.12, 6.95], [-2.99, -1.06, 8.45], [-4.48, -2.76, 8.82], [-4.48, -0.5, 9.11], [-2.99, -3.34, 10.43], [-2.99, -1.09, 10.75], [-4.48, -2.79, 11.07], [-4.48, -1.67, 12.38], [-2.98, -3.36, 12.7], [-2.99, -1.11, 13.04], [-4.48, -3.95, 14.35], [-4.47, -1.68, 14.67], [-2.99, -3.38, 15.02], [-2.99, -2.29, 16.49], [-4.49, -4.0, 16.53], [-4.5, -1.69, 16.98], [1.49, -10.69, 6.53], [1.49, -8.34, 6.95], [-2.99, -10.05, 6.95], [-2.99, -8.99, 8.45], [1.49, -10.69, 8.82], [1.49, -8.43, 9.11], [-2.99, -11.28, 10.43], [-2.99, -9.02, 10.75], [1.49, -10.73, 11.07], [1.49, -9.6, 12.38], [-2.99, -11.3, 12.69], [-2.99, -9.04, 13.03], [1.49, -11.89, 14.35], [1.49, -9.61, 14.67], [-2.99, -11.31, 15.01], [-3.02, -10.24, 16.45], [1.46, -11.93, 16.5], [1.47, -9.63, 17.07], [0.0, -6.72, 6.53], [-0.0, -4.37, 6.95], [-4.48, -6.08, 6.95], [-4.48, -5.03, 8.45], [0.0, -6.73, 8.82], [0.0, -4.46, 9.11], [-4.48, -7.31, 10.43], [-4.48, -5.06, 10.75], [0.0, -6.76, 11.07], [0.0, -5.64, 12.38], [-4.48, -7.33, 12.69], [-4.48, -5.08, 13.04], [-0.0, -7.91, 14.33], [-0.0, -5.65, 14.67], [-4.48, -7.36, 15.0], [-4.47, -6.26, 16.4], [-0.02, -7.98, 16.49], [0.01, -5.68, 16.99], [-1.49, -2.75, 6.53], [-1.49, -0.4, 6.95], [0.0, -2.12, 6.95], [0.0, -1.06, 8.45], [-1.49, -2.76, 8.82], [-1.49, -0.5, 9.11], [-0.0, -3.34, 10.43], [0.0, -1.09, 10.75], [-1.49, -2.79, 11.07], [-1.49, -1.67, 12.38], [-0.0, -3.37, 12.7], [0.0, -1.11, 13.04], [-1.5, -3.95, 14.35], [-1.49, -1.68, 14.67], [-0.01, -3.39, 15.02], [-0.02, -2.28, 16.38], [-1.52, -4.01, 16.54], [-1.5, -1.66, 16.96], [0.0, -14.65, 6.53], [-0.0, -12.3, 6.95], [1.49, -14.02, 6.95], [1.49, -12.96, 8.45], [0.0, -14.66, 8.82], [0.0, -12.39, 9.11], [1.49, -15.24, 10.43], [1.49, -12.99, 10.75], [0.0, -14.69, 11.07], [0.0, -13.57, 12.38], [1.49, -15.26, 12.7], [1.5, -13.0, 13.03], [0.01, -15.85, 14.36], [-0.0, -13.58, 14.63], [1.51, -15.28, 15.01], [1.53, -14.19, 16.43], [-2.97, 0.0, 16.53], [0.03, -13.57, 16.83], [-2.98, -14.65, 6.53], [-2.99, -12.3, 6.95], [-1.49, -14.02, 6.95], [-1.49, -12.96, 8.45], [-2.98, -14.66, 8.82], [-2.99, -12.39, 9.11], [-1.49, -15.24, 10.43], [-1.49, -12.99, 10.75], [-2.99, -14.69, 11.07], [-2.99, -13.57, 12.38], [-1.49, -15.27, 12.7], [-1.5, -13.01, 13.03], [-2.97, -15.85, 14.35], [-2.97, -13.57, 14.68], [-1.48, -15.27, 15.0], [-1.48, -14.17, 16.4], [-5.93, -0.03, 16.53], [-2.97, -13.57, 17.07], [-2.01, -5.35, 31.92], [0.96, -5.35, 31.91], [-0.52, -7.98, 31.92], [-3.51, -8.0, 30.05], [-0.52, -6.22, 29.42], [-3.5, -4.45, 28.86], [0.98, -7.1, 26.9], [-2.0, -7.11, 26.9], [-0.51, -4.46, 26.9], [-3.5, -4.47, 24.96], [-3.5, -7.98, 24.35], [-0.51, -6.24, 23.7], [-2.06, -8.89, 21.7], [0.93, -8.93, 21.81], [-3.51, -6.2, 21.92], [-1.25, -6.52, 19.27], [-0.25, -10.04, 18.87], [-4.35, -7.33, 18.97], [0.98, -10.64, 31.92], [-2.02, -10.64, 31.91], [2.47, -13.27, 31.92], [-0.52, -13.29, 30.05], [-3.5, -11.51, 29.42], [-0.52, -9.73, 28.86], [-2.0, -12.39, 26.9], [0.98, -12.39, 26.9], [-3.5, -9.75, 26.9], [-0.51, -9.76, 24.96], [-0.51, -13.27, 24.35], [-3.49, -11.51, 23.72], [0.99, -14.15, 21.75], [-2.07, -14.19, 22.04], [-0.53, -11.52, 21.75], [-3.26, -11.16, 19.2], [1.95, -14.96, 18.89], [-1.04, -13.68, 19.1], [-4.99, -0.07, 31.92], [-2.02, -0.06, 31.91], [-3.51, -2.69, 31.92], [-0.52, -2.71, 30.05], [-3.5, -0.94, 29.42], [2.47, -15.02, 28.86], [-2.0, -1.81, 26.9], [-4.99, -1.82, 26.9], [-0.51, -15.04, 26.9], [2.48, -15.05, 24.96], [-0.51, -2.69, 24.35], [-3.5, -0.92, 23.7], [-4.94, -3.63, 21.91], [-1.99, -3.59, 21.8], [-0.5, -0.9, 21.77], [-3.5, -1.09, 19.53], [-3.24, -4.24, 19.06], [-0.19, -2.78, 19.01]], "largest_force_eV_per_A": 0.074}, "run_times": ["structure search with the learned potential PET-MAD and D3 (198 atoms): 595 s on 16 vCPUs (AMD EPYC).", "r²SCAN+rVV10 relaxation of a slab in our DFT code, 5 runs (54 to 198 atoms): 65 to 980 s each on 16 vCPUs (AMD EPYC).", "r²SCAN+rVV10 single point of a slab in our DFT code, 5 runs (54 to 198 atoms): 55 to 470 s each on 16 vCPUs (AMD EPYC, Intel Xeon)."]}